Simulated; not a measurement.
{"formula": "Y2Ru2O7", "space_group": "Fd-3m", "property": "orbital make-up of the electronic states", "method": {"name": "r²SCAN, with Löwdin's projections of the states", "program": "our DFT code", "known_error": "In our tests on 61 crystals, our DFT code and VASP agreed within 0.05 eV on a centre and 1 point on a share nine times in ten, but another choice of orbitals often changes a share by 10 to 60% of itself, and typically moves a centre by 0.1 eV, or by 0.3 for an early metal's d and 0.7 for a metal's p."}, "notes": ["Our DFT code projects the states on free atoms' orbitals, made orthogonal by Löwdin's method, and our own script averages over energy, so counts and shares are approximate.", "A shell's centre is the mean energy of the middle 80% of its filled states, over all its element's atoms, and its marks are the means around their 10% and 90% points. Its count includes its share of the bonds, so a formally empty shell has one too.", "What a shell has below the lowest energy that is counted, as in the 2s bands of N, O and F, is left out, so its count can be short.", "Energies are from the valence-band top, and states are counted down to −12 eV. A shell may have gaps between its marks, so its centre is a mean and needn't be a level. Weight in a distant band can pull a mark far out, and the centre too.", "The shares of the highest filled and the lowest empty state are means over any states that are degenerate with them. Those within 0.3 eV can differ, since a flatter band nearby can outweigh that state.", "The rest of the states lies in shells that aren't named, such as most elements' outer s, or in no orbital, as between the atoms. Most metals' empty p shells aren't projected on, so their neighbours' counts and shares take in part of that weight.", "The d shell of Y is wide enough to take in part of the neighbours' states, so its weight in the filled states can be too high.", "The remaining notes are on the crystal's structure and ground state.", "r²SCAN can choose the wrong magnetic order, or give one to a crystal that really has none."], "caution": "The crystal's structure or ground state is in some doubt; see the notes after the results.", "structure": {"origin_choice": 2, "cell": {"a": 10.149}, "sites": [["Y", "16c", 0, 0, 0], ["Ru", "16d", 0.5, 0.5, 0.5], ["O", "8a", 0.125, 0.125, 0.125], ["O", "48f", 0.4138, 0.125, 0.125]], "relaxed_in": "r²SCAN", "starting_structure": "a calculated one from the Materials Project"}, "values": {"filled_shells": {"Y 4d": {"electrons_per_atom": 1.1, "centre_eV": -4.69, "lower_mark_eV": -6.6, "upper_mark_eV": -2.5}, "Ru 4d": {"electrons_per_atom": 5.9, "centre_eV": -3.61, "lower_mark_eV": -7.1, "upper_mark_eV": -0.5}, "O 2p": {"electrons_per_atom": 4.9, "centre_eV": -4.3, "lower_mark_eV": -6.7, "upper_mark_eV": -2.2}}, "shares_within_0.3_eV_of_the_valence_band_top_percent": {"Ru 4d": 75, "O 2p": 21, "Y 4d": 1, "the rest": 3}, "shares_within_0.3_eV_of_the_conduction_band_bottom_percent": {"Ru 4d": 78, "O 2p": 18, "Y 4d": 2, "the rest": 3}, "shares_of_the_highest_filled_state_percent": {"Ru 4d": 75, "O 2p": 21, "Y 4d": 1, "the rest": 2}, "shares_of_the_lowest_empty_state_percent": {"Ru 4d": 81, "O 2p": 14, "Y 4d": 2, "the rest": 3}}, "ground_state": {"method": "r²SCAN", "program": "our DFT code", "energy_above_hull_meV_per_atom": 0, "magnetic_order": "antiferromagnetic", "kind_of_order_is_decided_in_this_method": false}, "notes_on_the_results": {"notes": ["The remaining notes are on the crystal's structure and ground state.", "The magnetic order is undecided, since the states that were compared may fill their orbitals differently.", "In its magnetic order, a distortion shifts atoms by up to 0.02 Å, which is averaged out in the structure that is given.", "Without a U, the gap in r²SCAN of a compound with moments on an open d shell can be several times too narrow.", "The ground state leaves out spin–orbit coupling, which is strong on Ru, and can change or remove the moments, and with them the order and any gap."]}, "run_times": {"this_property": ["Our DFT code, r²SCAN single point with density of states (44 atoms, 48 k-points, 384-point k-mesh for the density of states, spin-polarised): 8.4 min on 16 vCPUs (Intel Xeon)."]}}